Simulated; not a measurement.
{"formula": "Na2BaPa2O7", "space_group": "I4/mmm", "property": "band gap", "method": {"name": "HSE06, without phonons or spin–orbit coupling, but for the values that name the coupling", "program": "dft", "known_error": "In our three tests on gaps that end in an empty f level, HSE06 without spin–orbit coupling lay 0 to 1.1 eV above the measured optical gap."}, "notes": ["The change that spin–orbit coupling makes to the gap is from HSE06 made self-consistent with it.", "The remaining notes are on the crystal's structure and ground state.", "Few compounds of Pa have been made, so a missing competing phase is likelier than usual."], "values": {"band_gap_eV": 5.12, "gap_type": "direct", "valence_top_at": "Γ", "conduction_bottom_at": "Γ", "least_direct_gap_eV": 5.12, "band_gap_with_spin_orbit_eV": 4.58, "gap_type_with_spin_orbit": "indirect, but nearly direct", "least_direct_gap_with_spin_orbit_eV": 4.59}, "structure": {"cell": {"a": 4.398, "c": 20.338}, "sites": [["Na", "4d", 0, 0.5, 0.25], ["Ba", "2a", 0, 0, 0], ["Pa", "4e", 0, 0, 0.391], ["O", "2b", 0, 0, 0.5], ["O", "4e", 0, 0, 0.2901], ["O", "8g", 0, 0.5, 0.0969]], "relaxed_in": "r²SCAN", "starting_structure": "a calculated one from the Alexandria database"}, "ground_state": {"method": "r²SCAN", "program": "dft", "energy_above_hull_meV_per_atom": 7, "band_gap_eV": 3.58, "band_gap_with_spin_orbit_eV": 3.03, "magnetic_order": "none"}, "run_times": {"this_property": ["HSE06 single point with band energies, 2 runs (12 atoms, 25 k-points): 18 s (bands at 1 k-point) and 52 s (bands at 4 k-points) on 16 vCPUs.", "HSE06+SOC single point with band energies (12 atoms, 25 k-points, bands at 1 k-point): 58 s on 16 vCPUs (AMD EPYC).", "Together these used 34 vCPU-minutes."]}}